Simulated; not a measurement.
{"film": "amorphous In–Ga oxide (In:Ga = 1:2)", "defect": "one H in an oxygen vacancy", "method": "Plane-wave PAW DFT in VASP 6.6.1, with the potentials In_d, Ga_d_GW, Zn, O and H, at 450 eV, in a periodic amorphous cell of about 72 metal atoms, made self-consistent at the one k-point (¼, ¼, ¼). Each run begins with a rough one in PBEsol, which in a charged cell gives a BRMIX warning, as it starts from neutral atoms. Every run is a single point at a structure that r²SCAN relaxed in our DFT code, in a cell that a learned potential had quenched. A defect's structure is a minimum from a search about one site. It needn't be the lowest there, nor its charge the stable one. The cell has one defect for about 100 O, and a uniform background cancels any charge. Its O are matched to the perfect film's by the least movement, which also names any vacant site, and a distance from the defect is from the nearest of that site and its H. r²SCAN and LAK are meta-GGAs, and HSE06 is a screened hybrid. A quadrupole coupling, as NMR sees it, is C_Q = eQV_zz/h, where V_zz is the largest principal value in size of the electric field gradient at the nucleus, with the atoms at rest and no spin. η is that tensor's asymmetry, from 0 to 1, and near 1 the sign of C_Q means little. Q is 2.85783 for ²H, −25.58 for ¹⁷O, 772 for ¹¹⁵In, 107 for ⁷¹Ga and 122 for ⁶⁷Zn, in mb (Pyykkö, Mol. Phys. 116, 1328, 2018), the last good to 8%. The cores are frozen, so their polarisation is left out. The atoms described are any H, any hydroxyl's O, the nearest metal to any H on metal and, where electrons are trapped, the nearby metal or pair of metals whose spheres gain most s electrons in r²SCAN. Beside an H, those must also match the metals that hold the electrons in our DFT code. If that leaves no O or no metal, the most changed one is added, which is that within 4 Å whose 1s level the defect moves most, up or down. In, Ga and Zn count as bonded to O within 2.65, 2.35 and 2.5 Å, and to H within 2.45, 2.2 and 2.25, and H to O within 1.3.", "film's_making": "The film is modelled by 8 cubic, periodic and stoichiometric cells of 180 atoms, with no surface and no hydrogen of their own. A learned potential cooled each from a melt, at 10 K/ps from 1,900 to 700 K, at no pressure. r²SCAN relaxed the cells to zero pressure, though a cube keeps a shear stress of about 1 GPa, and aged them: it put a vacancy (neutral, and +2) or a proton at each O, or a hydride beside each metal atom, relaxed, undid that and relaxed again, and kept any form that was over 0.04 eV lower with no O–O or metal–metal bond. A wider search can still find lower ones. A sputtered or ALD film isn't made so, and its structure may differ.", "known_errors": "Against PySCF's r²SCAN with all electrons in 11 small molecules, the gradients at In, Ga and Zn were on average 10 to 12% too small with the usual potentials, and 2 to 4% with semicore ones, which free the next s and p shells. With either they were about 4% too small at O, and 3% too large at H. In four cells of amorphous InGaZnO₄, semicore potentials raised In's by 10%, Ga's by 9% and Zn's by 4%. No value here is corrected for that. In five defects' cells with the usual potentials, a cutoff of 600 eV or four k-points moved an element's in r²SCAN by under 1% on average. No larger cell was tried, and no second code has repeated a film.", "lab_check": "Against seven measured couplings of Zn, Ga and O in crystalline oxides and hydroxides, r²SCAN's median miss was 20%, which misses our bar of 15%, LAK's 20% and HSE06's 18%. r²SCAN's were 20 to 26% too small at three Ga, 43% at the one Zn, and up to 17% too large at three O. With semicore potentials, which we tried afterwards, its median miss was 18%. We found none at In or H, or in a film.", "series": "Quadrupole couplings: single H atoms in oxygen vacancies in amorphous In–Ga oxide (In:Ga = 1:2)", "cell": {"name": "cell 7, site 131", "atoms_with_no_defect": "In24 Ga48 O108", "side_Å": 13.11, "film's_density_g/cm³": 5.82}, "charge": "+1", "hydrogen_is": "H on metal", "metals_about_the_vacant_site_in_the_perfect_film": "InGa2", "atoms_within_4_Å_of_the_defect_or_described_below,_by_their_numbers_in_this_cell,_xyz_in_Å": "the vacant site: -0.27 -0.02 -0.01; H 179: 0.00 0.00 0.00; Ga 43: 0.66 -0.86 -1.18; In 15: 0.07 1.20 1.52; O 170: -1.83 0.15 1.88; Ga 63: -2.54 -1.05 0.58; O 164: 1.79 -0.42 1.86; O 107: 1.05 0.43 -2.43; O 140: -0.64 -1.97 -1.88; O 133: -1.52 1.43 -2.09; O 166: -1.48 -2.50 0.64; O 127: 2.04 -2.01 -0.86; O 111: -1.74 2.47 0.87; O 146: -3.11 -0.64 -1.10; Ga 38: 0.16 2.05 -2.48; O 79: 1.51 2.61 1.49; In 3: -1.94 -0.52 -2.91; O 118: 0.70 3.23 -1.19; O 136: 3.37 1.01 -0.36; Ga 65: 3.43 -0.22 1.07; Ga 25: -3.27 1.45 1.59; Ga 60: -0.66 -3.14 2.12; O 100: 0.23 0.77 3.72; In 0: -2.71 2.83 -1.15", "nuclei": [{"nucleus": "²H of atom 179", "is": "an H on metal", "neighbours_(and_how_many_O_each_metal_has)": "Ga at 1.60 Å (3 O), In at 1.94 Å (5 O); nearest O at 2.62 and 2.62 Å", "C_Q_MHz": {"r²SCAN": 0.097, "LAK": 0.101, "HSE06": 0.1}, "η": {"r²SCAN": 0.11, "LAK": 0.11, "HSE06": 0.11}}, {"nucleus": "¹⁷O of atom 170", "is": "the most changed O within 4 Å", "neighbours_(and_how_many_O_each_metal_has)": "Ga at 1.90 Å (4 O), Ga at 1.97 Å (5 O), In at 2.20 Å (5 O), In at 2.24 Å (6 O)", "from_the_defect_Å": 2.45, "in_the_perfect_film": "Ga at 1.91 Å (4 O), Ga at 1.95 Å (5 O), In at 2.15 Å (6 O), In at 2.27 Å (6 O)", "moved_from_there_Å": 0.17, "in_the_perfect_film_in_r²SCAN": {"C_Q_MHz": -3.33, "η": 0.84}, "C_Q_MHz": {"r²SCAN": 2.65, "LAK": 2.61, "HSE06": 2.68}, "η": {"r²SCAN": 0.79, "LAK": 0.77, "HSE06": 0.79}}, {"nucleus": "⁷¹Ga of atom 43", "is": "the nearest metal to an H on metal", "neighbours": "O at 1.83, 1.83 and 1.84 Å; H at 1.60 Å; nearest metal Ga at 3.10 Å", "from_the_defect_Å": 1.6, "in_the_perfect_film": "O at 1.81, 1.83, 1.83 and 1.86 Å; nearest metal Ga at 3.06 Å", "moved_from_there_Å": 0.09, "in_the_perfect_film_in_r²SCAN": {"C_Q_MHz": -11.5, "η": 0.99}, "C_Q_MHz": {"r²SCAN": -9.7, "LAK": -9.7, "HSE06": -10.0}, "η": {"r²SCAN": 0.45, "LAK": 0.47, "HSE06": 0.49}}], "other_atoms_within_4_Å": {"columns": "the atom (and its neighbours), its distance from the defect in Å, C_Q in MHz in the perfect film in r²SCAN, the same here in r²SCAN, LAK and HSE06, and η here in r²SCAN", "rows": ["In 15 (5 O and 1 H, was 6 O) 1.94 -300 -304 -302 -323 0.30", "Ga 63 (4 O) 2.56 16.6 32.7 32.8 34.0 0.31", "O 164 (InGa2) 2.62 -4.59 4.45 4.16 4.65 0.80", "O 107 (InGa2) 2.68 4.98 5.01 4.68 5.20 0.88", "O 140 (In3Ga) 2.73 -2.42 -3.15 -3.03 -3.24 0.64", "O 133 (In2Ga) 2.82 5.75 5.47 5.05 5.71 0.33", "O 166 (InGa2) 2.84 5.42 5.36 4.96 5.58 0.78", "O 127 (InGa2) 2.99 5.52 5.55 5.21 5.75 0.35", "O 111 (In2Ga2) 3.02 1.43 1.35 1.33 1.40 0.49", "O 146 (In2Ga) 3.10 5.55 5.21 4.89 5.42 0.53", "Ga 38 (4 O) 3.22 11.8 11.3 11.4 11.6 0.72", "O 79 (In3) 3.36 4.60 4.92 4.54 5.16 0.79", "In 3 (6 O) 3.39 252 232 229 242 0.37", "O 118 (InGa2) 3.51 5.40 5.32 5.01 5.52 0.47", "O 136 (InGa2) 3.54 6.28 6.34 6.00 6.52 0.32", "Ga 65 (4 O) 3.60 -14.8 -11.2 -11.1 -11.5 0.42", "Ga 25 (5 O) 3.71 11.5 11.7 12.0 12.2 0.33", "Ga 60 (4 O) 3.80 9.9 9.5 9.5 9.8 0.26", "O 100 (In3Ga) 3.81 2.08 2.05 1.95 2.12 0.50", "In 0 (5 O) 3.91 -132 -111 -111 -118 0.81"]}, "run_times": ["r²SCAN ground state, with core levels and field gradients, in VASP, 2 runs (180 atoms): 526 to 566 s each on 16 vCPUs (AMD EPYC, Intel Xeon).", "LAK ground state, with core levels and field gradients, in VASP (180 atoms): 919 s on 16 vCPUs (AMD EPYC).", "HSE06 ground state, with core levels and field gradients, in VASP (180 atoms): 2,411 s on 16 vCPUs (Intel Xeon)."]}